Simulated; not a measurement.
{"formula": "CaAl2O(BO3)2", "space_group": "R-3c", "property": "barrier to an ion's migration", "of": {"ion": "Ca", "charge": 2, "mechanism": "interstitial", "path": "the easiest that leads in all three directions"}, "method": {"name": "r²SCAN in a supercell, on paths from nudged elastic bands in the learned potential PET-MAD", "program": "The DFT code, with UPET 0.3.1 and ASE 3.30 for the paths", "known_error": "For insulators' own interstitials we have compared only four barriers with measurements, and plain r²SCAN was 0.2 to 0.4 eV too low for F in three fluorites, and 0.06 for Ag in AgBr; the highest of those barriers is about 1.0 eV."}, "notes": ["The barrier is the least energy, above the lowest form of one isolated interstitial, at which the hops that were found join into one network in three directions. The energy to make the interstitial, its binding to other defects, and zero-point motion are left out.", "The supercell has 96 atoms and repeats every 9.6 Å, with the crystal's lattice held. The interstitial is made by adding Ca²⁺, against a uniform background charge, so no polaron goes with it.", "The potential's own figures, the hops' lengths and the size corrections come from structures that the learned potential PET-MAD relaxed and DFT didn't. The potential was trained on r²SCAN, and has no notion of charge.", "Each energy has its own size correction, for the strain between the defect and its periodic copies, which the potential finds in a cell of 288 atoms.", "The search follows a limited number of forms and hops, and can miss a lower path.", "Fixed settings of the search for hops, unless a run says otherwise: BFGS relaxes the defect's forms to 0.015 eV/Å or for 150 steps, whichever comes first. Each hop is first relaxed halfway along, in up to 5 of the roomiest ways past the atoms in between. Only hops that may bear on a barrier, and a few more, get a band, by one of those ways. Another way gets one only if its middle lies below that band's top, so a lower way can be missed. A band starts with 5 to 9 images between its ends, and has springs of 1 eV/Å² and the improved tangent. FIRE moves it to 0.3 eV/Å or for 25 steps, and then, with its top image climbing and looser limits for the others, to 0.04 eV/Å or for 80 steps. A band that passes a resting place is split there. A top image that hasn't settled is then moved on its own, by BFGS. A hop is given up if its ends relax to other places, if over 0.12 eV/Å is left on its top image, or if an atom jumps over 2.2 Å between images. In a larger cell BFGS relaxes each form and saddle to 0.01 eV/Å or for 110 steps, with a saddle kept from moving along its unstable mode, or along its band if none is found. It counts as lost there if its fastest atom's distance to one of its 4 nearest neighbours changes by over 0.3 Å. Any band still running 120 minutes into the search is stopped, and so is any relaxation at 180 minutes.", "Fixed settings of the denser bands in PET-MAD: up to 12 hops that still have no saddle, and may decide the easiest path or the barrier that was asked for, get such bands from two starts, and keep the lower. Those have 7 to 35 images between their ends, whatever number the run has set, and springs of 5 eV/Å². FIRE moves them whole for up to 250 steps, and only then do their top images climb, by BFGS. They are given up 220 minutes into the search, and in this potential the search's other two limits on time are 180 minutes longer than usual.", "Fixed settings of DFT's correction of a hop: it takes up to 10 quasi-Newton steps, which start from the potential's force constants and move no atom over 0.2 Å. They end once the next is predicted to change the energy by under 0.02 eV, or 0.06 after the last that is allowed, and that change is added. A saddle whose first forces reach 0.15 eV/Å (rms) is also tested by a step off it, if any step is left.", "The remaining notes are on the crystal's structure and ground state.", "The gap in r²SCAN is typically 20 to 30% too narrow, by our tests."], "values": {"barrier_in_all_three_directions_eV": 1.97, "hops_calculated_in_DFT": [{"between": "two like interstitial sites", "atoms_move_in_step": false, "atoms_move_by_Å": [3.54, 3.54], "saddle_above_the_lowest_form_eV": 1.97}], "neighbours_of_the_ion_that_moves_fastest_at_the_saddle": {"at_the_limiting_saddle": "3 O at 2.20 Å, 3 more O at 2.72 to 2.81 Å and 3 B at 2.83 to 2.87 Å", "nearest_other_atom_there": "Al at 3.01 Å", "nearest_O_there_had_they_not_moved": "1.98 to 2.02 Å", "nearest_O_when_it_is_on_its_lattice_site": "6 at 2.38 Å"}, "size_correction_in_the_barrier_eV": -0.01, "by_the_learned_potential_alone": {"barrier_in_all_three_directions_eV": 2.05, "energies_along_the_limiting_hop_without_size_correction_eV": [0.0, 0.52, 1.3, 2.06, 1.02, 0.51, 0.67, 1.44, 2.04, 0.73, 0.01]}}, "structure": {"cell": {"a": 4.821, "c": 46.675}, "sites": [["Ca", "6b", 0, 0, 0], ["Al", "12c", 0, 0, 0.2141], ["B", "12c", 0, 0, 0.1343], ["O", "6a", 0, 0, 0.25], ["O", "36f", 0.0316, 0.4032, 0.0314]], "relaxed_in": "r²SCAN", "starting_structure": "a calculated one from the Materials Project"}, "ground_state": {"method": "r²SCAN", "program": "dft", "energy_above_hull_meV_per_atom": 20, "magnetic_order": "none"}, "notes_on_the_results": {"notes": ["As the potential relaxes it, without DFT, the interstitial is at (0.00, 0.00, 0.08), with 6 O at 2.34 to 2.64 Å, 1 more O at 3.06 Å, 1 B at 2.85 Å and 6 Al at 3.07 to 3.42 Å.", "The path also needs 1 other kind of hop, with a lower saddle, which this calculation left to the potential.", "In the potential, and before any correction for the cell's size, the limiting hop has a resting place on the way, 1.55 eV below the saddle.", "On the potential's interstitial and saddle, r²SCAN found forces of 0.14 eV/Å (rms). Relaxing them in r²SCAN moved atoms by up to 0.09 Å. That took 1 step for the interstitial and 1 step for the saddle.", "Of 3 candidate hops, the potential has a finished band for each. With no correction for the cell's size, it has the limiting hop's top at 2.06 eV. The lowest hop that this calculation left to the potential is one of 2.84 Å, with its top at 0.94 eV.", "The easiest path, which crosses the crystal in the ab plane, takes 1.11 eV, by a calculation that rests partly on structures which only the potential relaxed.", "In the supercell the potential has 0.94 eV for the saddle that limits its own easiest path, and on the same structures, with no atom moved, a second potential, PET-OMat, has 0.85 eV."]}, "run_times": {"this_property": ["The learned potential PET-MAD, relaxations and nudged elastic bands for an interstitial's hops, then single points of the smaller cell in PET-OMat (97 atoms, at least 3 paths, minima and saddles relaxed again with 289 atoms): 29 min on 16 vCPUs (AMD EPYC).", "The learned potential PET-MAD, finite-difference Hessian to precondition DFT's steps, 2 runs (97 atoms): 2.0 to 2.1 min each on 4 vCPUs (AMD EPYC).", "r²SCAN single point, 4 runs (97 atoms, 1 k-point, charged cell): 26 to 29 s each on 4 vCPUs (AMD EPYC), summing to 1.9 min.", "Together these used 8.1 vCPU-hours."]}}